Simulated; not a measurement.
{"material": "amorphous Ge₃₄S₃₆Te₃₀", "nominal_atomic_percent": {"Ge": 34.0, "S": 36.0, "Te": 30.0}, "how_its_cells_were_made": "A learned potential (a NEP) cooled 6 melts of about 100 atoms (starting temperature 1200 K) at 0.7 K/ps, under 0.3 GPa, and another, PET-MAD, annealed them. VASP, in r²SCAN+rVV10 without spin, then relaxed each glass's atoms and volume at 0 K. The melts were cooled under a load, which was chosen to bring six trial glasses near their measured densities. So fast a quench leaves more disorder than a real glass has, and the composition may really crystallise or unmix.", "cell": "Number 3 of 6. One cell's values scatter about the glass's.", "atoms_in_the_cell": {"Ge": 34, "S": 36, "Te": 30}, "structure": {"method": "A learned potential's quench, last relaxed in r²SCAN+rVV10 by our DFT code.", "cubic_cell_side_angstrom": 14.338, "positions_angstrom": {"Ge": [[0.58, 9.22, 11.36], [7.86, 11.28, 4.71], [1.23, 7.58, 0.1], [6.32, 2.04, 4.52], [9.65, 12.12, 12.92], [9.99, 2.36, 6.49], [7.1, 9.83, 6.56], [2.06, 5.43, 13.48], [0.89, 4.72, 2.18], [8.14, 2.69, 1.66], [10.12, 8.81, 14.04], [9.1, 5.93, 1.24], [1.41, 12.43, 2.78], [0.53, 13.84, 7.56], [12.07, 5.19, 7.11], [7.77, 6.95, 9.15], [7.49, 10.4, 1.38], [13.39, 14.13, 1.38], [8.52, 13.03, 8.7], [13.56, 3.09, 14.0], [3.87, 12.56, 6.91], [6.32, 11.37, 11.94], [6.33, 5.15, 3.12], [4.64, 11.26, 3.09], [10.59, 10.96, 6.56], [3.49, 4.02, 4.56], [5.25, 13.71, 11.29], [4.85, 7.99, 8.18], [10.59, 1.17, 13.99], [12.4, 2.26, 8.81], [8.85, 6.66, 11.89], [1.46, 7.16, 9.07], [3.01, 10.78, 13.79], [5.16, 1.95, 7.93]], "S": [[10.68, 7.9, 12.1], [10.26, 1.87, 8.84], [9.27, 5.45, 10.08], [8.41, 1.66, 14.04], [9.22, 12.71, 5.71], [10.84, 7.34, 1.25], [5.49, 8.5, 5.93], [6.38, 0.83, 6.38], [1.29, 4.18, 4.32], [13.9, 8.43, 13.23], [7.67, 6.86, 2.72], [7.07, 7.76, 11.17], [4.23, 2.08, 3.67], [2.42, 9.24, 0.99], [11.48, 3.05, 13.16], [9.07, 10.53, 2.94], [4.82, 9.91, 12.89], [13.34, 3.58, 1.84], [10.91, 13.93, 12.44], [7.81, 1.07, 3.17], [4.28, 5.88, 3.57], [2.4, 7.93, 10.96], [14.33, 4.78, 12.75], [2.76, 7.38, 7.29], [5.64, 9.49, 2.23], [6.23, 3.8, 1.35], [0.41, 6.9, 2.08], [9.83, 4.04, 2.22], [7.9, 8.94, 14.08], [6.1, 5.83, 8.2], [11.03, 10.83, 14.23], [11.22, 0.46, 1.66], [6.14, 12.59, 4.06], [2.55, 4.08, 0.87], [6.96, 4.1, 5.01], [8.22, 5.37, 13.6]], "Te": [[9.29, 11.02, 10.56], [7.59, 0.52, 10.71], [9.66, 5.12, 6.41], [2.82, 2.65, 11.28], [0.47, 0.43, 3.54], [12.63, 10.72, 4.88], [6.87, 2.99, 9.59], [14.13, 0.64, 9.85], [1.54, 11.54, 8.11], [2.52, 10.77, 4.52], [4.03, 5.01, 11.84], [1.54, 11.65, 11.83], [11.56, 12.35, 8.63], [12.63, 13.69, 6.27], [7.28, 12.66, 0.01], [2.27, 0.7, 6.1], [12.78, 2.79, 6.24], [3.81, 4.1, 7.17], [3.68, 12.83, 1.17], [0.3, 0.79, 13.65], [3.79, 14.3, 9.1], [11.89, 8.12, 4.41], [12.62, 4.81, 9.73], [13.63, 8.61, 9.08], [9.23, 8.69, 7.61], [6.11, 11.37, 8.42], [13.69, 7.0, 6.19], [0.94, 4.56, 8.82], [13.89, 11.57, 1.22], [4.16, 0.98, 13.04]]}}, "density": {"method": "The volume that VASP's r²SCAN+rVV10 gave after the learned potential's quench.", "known_error": "It was about 4% under the measured density in 32 chalcogenide glasses and films.", "g_per_cm3": 4.2}, "thermal_conductivity": {"method": "Calculated by the harmonic theory of Allen and Feldman, in r²SCAN+rVV10 without spin, by our plane-wave PAW DFT code. That relaxed the cell's atoms again at its volume, to 0.003 eV/Å, and found its force constants by perturbation theory, at 300 eV and Γ. They were interpolated to 4×4×4 wavevectors. The long-ranged forces of the Born charges are left out in this cell, where the filled and empty levels at that k-point, which may be a defect's, lie within 0.5 eV, and the levels there are smeared by 0.05 eV. A mode's diffusivity sums its couplings to the others by the heat flux, and we gave that sum's delta function a Gaussian's standard deviation of 0.45 meV, which is four spacings of the lower half of the modes. The modes have Bose–Einstein statistics, and the structure is frozen at every temperature. Anharmonicity, the long free paths of sound waves, any electrons' heat and a film's interfaces are left out.", "known_error": "It usually reads low, and it failed its check on changes. For about 35 chalcogenide glasses and films at room temperature, it gave a median of about 0.75 of the measured value, and 0.6 to 1.15 for eight in ten. Most bulk selenides read about 0.7, as did Ge₂Sb₂Te₅, the best-measured film, while one laboratory's films and two Te-rich glasses mostly read high. It followed the changes among bulk Ge–Ga–Se glasses, but among like tellurides it did worse than assuming none. Other temperatures are unchecked, and many such glasses soften or crystallise below 600 K.", "at_300_k_w_per_m_k": 0.163, "along_x_y_and_z_at_300_k_w_per_m_k": [0.154, 0.172, 0.164], "by_temperature_w_per_m_k": {"100 K": 0.144, "150 K": 0.154, "200 K": 0.159, "250 K": 0.162, "300 K": 0.163, "400 K": 0.165, "500 K": 0.166, "600 K": 0.166}}, "run_times": ["r²SCAN+rVV10 relaxation, perturbation theory and Allen–Feldman sums in our DFT code (100 atoms): 745 s on 16 vCPUs (AMD EPYC)."]}